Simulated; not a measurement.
{"series": "dissociative adsorption, as the cover of the other sites changes (reaction: NH₃(g) → NH₂* + H*; crystal: Si; face: (001)-2×1; at the two atoms of one dimer (bare Si and bare Ge))", "what_changes": "the cover of the other sites", "about": "These values are gathered from the members' own records, and the series may have further members that aren't given here. A pair of members is compared in the methods that have both. The methods disagree on it if two put it in opposite orders, each by more than any stated margin, and it's otherwise too close to tell if one is within that margin. Signs are counted likewise. A percentage is null where the mean size is within the margin. Agreement between methods doesn't show that they're right.", "quantities": [{"quantity": "the barrier from the lowest earlier minimum on the surface to the saddle, in eV", "methods_and_checks": [{"for": ["H"], "about": "Plane-wave PAW DFT on slabs in the DFT code, with no zero-point terms. A learned potential proposed the structures, r²SCAN+rVV10 converged them, and any other method is a single point on those. This sort of step missed our check against measurements. Against 3 measured activation energies of hydrides' and HCl's sticking on Si(001) and Ge(001), with zero-point terms added and the lowest of our mechanisms for each, r²SCAN+rVV10 was off by 0.33 eV on average (98% of their mean size), and too low in each. On the same structures the error was 0.26 eV (77%) in HSE06-D3(BJ), 0.21 eV (62%) in rev-vdW-DF2, 0.19 eV (57%) in RPBE. An apparent activation energy of sticking is only a rough measure of the saddle's energy from the gas. RPBE has no dispersion term, so can put a state that dispersion binds, as it does a large adsorbed molecule, far too high. The methods' agreement is therefore also counted without it. A value “on a cluster” is a hybrid's on the slab, corrected to the named method on a cluster that is cut from it, and so isn't independent of that hybrid's."}, {"for": ["none"], "about": "Plane-wave PAW DFT on slabs in the DFT code, with no zero-point terms. A learned potential proposed the structures, r²SCAN+rVV10 converged them, and any other method is a single point on those. This sort of step missed our check against measurements. Against 3 measured activation energies of hydrides' and HCl's sticking on Si(001) and Ge(001), with zero-point terms added and the lowest of our mechanisms for each, r²SCAN+rVV10 was off by 0.33 eV on average (98% of their mean size), and too low in each. On the same structures the error was 0.26 eV (77%) in HSE06-D3(BJ), 0.21 eV (62%) in rev-vdW-DF2, 0.19 eV (57%) in RPBE. An apparent activation energy of sticking is only a rough measure of the saddle's energy from the gas. RPBE has no dispersion term, so can put a state that dispersion binds, as it does a large adsorbed molecule, far too high. The methods' agreement is therefore also counted without it."}], "members": [{"member": "H", "r²SCAN+rVV10": 0.97, "CCSD(T) on a cluster": 1.12, "HSE06-D3(BJ)": 1.09, "rev-vdW-DF2": 0.98, "RPBE": 1.02, "ωB97M-V": 1.19}, {"member": "none", "r²SCAN+rVV10": 1.21, "HSE06-D3(BJ)": 1.35, "rev-vdW-DF2": 1.21, "RPBE": 1.26}], "agreement": {"margin": 0.03, "all methods but CCSD(T) on a cluster and RPBE": {"on_each_member's_sign": {"agree": 2, "disagree": 0}, "on_each_pair's_order": {"agree": 1, "disagree": 0}}, "all methods": {"on_each_member's_sign": {"agree": 2, "disagree": 0}, "on_each_pair's_order": {"agree": 1, "disagree": 0}}, "HSE06-D3(BJ) against r²SCAN+rVV10": {"on_each_member's_sign": {"agree": 2, "disagree": 0}, "on_each_pair's_order": {"agree": 1, "disagree": 0}, "mean_difference": 0.13, "mean_absolute_difference_as_percent_of_the_mean_size": 11.9, "mean_absolute_difference_in_changes_between_members_as_percent_of_their_mean_size": 8.3}, "rev-vdW-DF2 against r²SCAN+rVV10": {"on_each_member's_sign": {"agree": 2, "disagree": 0}, "on_each_pair's_order": {"agree": 1, "disagree": 0}, "mean_difference": 0.005, "mean_absolute_difference_as_percent_of_the_mean_size": 0.5, "mean_absolute_difference_in_changes_between_members_as_percent_of_their_mean_size": 4.2}, "RPBE against r²SCAN+rVV10": {"on_each_member's_sign": {"agree": 2, "disagree": 0}, "on_each_pair's_order": {"agree": 1, "disagree": 0}, "mean_difference": 0.05, "mean_absolute_difference_as_percent_of_the_mean_size": 4.6, "mean_absolute_difference_in_changes_between_members_as_percent_of_their_mean_size": 0.0}}}, {"quantity": "the largest rise on the whole way from the reactants to the products, any desorption included, in eV", "methods_and_checks": [{"for": ["H"], "about": "Plane-wave PAW DFT on slabs in the DFT code, with no zero-point terms. A learned potential proposed the structures, r²SCAN+rVV10 converged them, and any other method is a single point on those. This sort of step missed our check against measurements. Against 3 measured activation energies of hydrides' and HCl's sticking on Si(001) and Ge(001), with zero-point terms added and the lowest of our mechanisms for each, r²SCAN+rVV10 was off by 0.33 eV on average (98% of their mean size), and too low in each. On the same structures the error was 0.26 eV (77%) in HSE06-D3(BJ), 0.21 eV (62%) in rev-vdW-DF2, 0.19 eV (57%) in RPBE. An apparent activation energy of sticking is only a rough measure of the saddle's energy from the gas. RPBE has no dispersion term, so can put a state that dispersion binds, as it does a large adsorbed molecule, far too high. The methods' agreement is therefore also counted without it. A value “on a cluster” is a hybrid's on the slab, corrected to the named method on a cluster that is cut from it, and so isn't independent of that hybrid's."}, {"for": ["none"], "about": "Plane-wave PAW DFT on slabs in the DFT code, with no zero-point terms. A learned potential proposed the structures, r²SCAN+rVV10 converged them, and any other method is a single point on those. This sort of step missed our check against measurements. Against 3 measured activation energies of hydrides' and HCl's sticking on Si(001) and Ge(001), with zero-point terms added and the lowest of our mechanisms for each, r²SCAN+rVV10 was off by 0.33 eV on average (98% of their mean size), and too low in each. On the same structures the error was 0.26 eV (77%) in HSE06-D3(BJ), 0.21 eV (62%) in rev-vdW-DF2, 0.19 eV (57%) in RPBE. An apparent activation energy of sticking is only a rough measure of the saddle's energy from the gas. RPBE has no dispersion term, so can put a state that dispersion binds, as it does a large adsorbed molecule, far too high. The methods' agreement is therefore also counted without it."}], "members": [{"member": "H", "r²SCAN+rVV10": 0.97, "CCSD(T) on a cluster": 1.12, "HSE06-D3(BJ)": 1.09, "rev-vdW-DF2": 0.98, "RPBE": 1.02, "ωB97M-V": 1.19}, {"member": "none", "r²SCAN+rVV10": 1.21, "HSE06-D3(BJ)": 1.35, "rev-vdW-DF2": 1.21, "RPBE": 1.26}], "agreement": {"margin": 0.03, "all methods but CCSD(T) on a cluster and RPBE": {"on_each_member's_sign": {"agree": 2, "disagree": 0}, "on_each_pair's_order": {"agree": 1, "disagree": 0}}, "all methods": {"on_each_member's_sign": {"agree": 2, "disagree": 0}, "on_each_pair's_order": {"agree": 1, "disagree": 0}}, "HSE06-D3(BJ) against r²SCAN+rVV10": {"on_each_member's_sign": {"agree": 2, "disagree": 0}, "on_each_pair's_order": {"agree": 1, "disagree": 0}, "mean_difference": 0.13, "mean_absolute_difference_as_percent_of_the_mean_size": 11.9, "mean_absolute_difference_in_changes_between_members_as_percent_of_their_mean_size": 8.3}, "rev-vdW-DF2 against r²SCAN+rVV10": {"on_each_member's_sign": {"agree": 2, "disagree": 0}, "on_each_pair's_order": {"agree": 1, "disagree": 0}, "mean_difference": 0.005, "mean_absolute_difference_as_percent_of_the_mean_size": 0.5, "mean_absolute_difference_in_changes_between_members_as_percent_of_their_mean_size": 4.2}, "RPBE against r²SCAN+rVV10": {"on_each_member's_sign": {"agree": 2, "disagree": 0}, "on_each_pair's_order": {"agree": 1, "disagree": 0}, "mean_difference": 0.05, "mean_absolute_difference_as_percent_of_the_mean_size": 4.6, "mean_absolute_difference_in_changes_between_members_as_percent_of_their_mean_size": 0.0}}}, {"quantity": "the saddle's energy from the gas, in eV", "methods_and_checks": [{"for": ["H"], "about": "Plane-wave PAW DFT on slabs in the DFT code, with no zero-point terms. A learned potential proposed the structures, r²SCAN+rVV10 converged them, and any other method is a single point on those. This sort of step missed our check against measurements. Against 3 measured activation energies of hydrides' and HCl's sticking on Si(001) and Ge(001), with zero-point terms added and the lowest of our mechanisms for each, r²SCAN+rVV10 was off by 0.33 eV on average (98% of their mean size), and too low in each. On the same structures the error was 0.26 eV (77%) in HSE06-D3(BJ), 0.21 eV (62%) in rev-vdW-DF2, 0.19 eV (57%) in RPBE. An apparent activation energy of sticking is only a rough measure of the saddle's energy from the gas. RPBE has no dispersion term, so can put a state that dispersion binds, as it does a large adsorbed molecule, far too high. The methods' agreement is therefore also counted without it. A value “on a cluster” is a hybrid's on the slab, corrected to the named method on a cluster that is cut from it, and so isn't independent of that hybrid's."}, {"for": ["none"], "about": "Plane-wave PAW DFT on slabs in the DFT code, with no zero-point terms. A learned potential proposed the structures, r²SCAN+rVV10 converged them, and any other method is a single point on those. This sort of step missed our check against measurements. Against 3 measured activation energies of hydrides' and HCl's sticking on Si(001) and Ge(001), with zero-point terms added and the lowest of our mechanisms for each, r²SCAN+rVV10 was off by 0.33 eV on average (98% of their mean size), and too low in each. On the same structures the error was 0.26 eV (77%) in HSE06-D3(BJ), 0.21 eV (62%) in rev-vdW-DF2, 0.19 eV (57%) in RPBE. An apparent activation energy of sticking is only a rough measure of the saddle's energy from the gas. RPBE has no dispersion term, so can put a state that dispersion binds, as it does a large adsorbed molecule, far too high. The methods' agreement is therefore also counted without it."}], "members": [{"member": "H", "r²SCAN+rVV10": -0.5, "CCSD(T) on a cluster": -0.34, "HSE06-D3(BJ)": -0.38, "rev-vdW-DF2": -0.34, "RPBE": 0.08, "ωB97M-V": -0.36}, {"member": "none", "r²SCAN+rVV10": -0.48, "HSE06-D3(BJ)": -0.33, "rev-vdW-DF2": -0.29, "RPBE": 0.15}], "agreement": {"margin": 0.03, "all methods but CCSD(T) on a cluster and RPBE": {"on_each_member's_sign": {"agree": 2, "disagree": 0}, "on_each_pair's_order": {"agree": 0, "disagree": 0, "too_close_to_tell": 1}}, "all methods": {"on_each_member's_sign": {"agree": 0, "disagree": 2}, "on_each_pair's_order": {"agree": 0, "disagree": 0, "too_close_to_tell": 1}}, "HSE06-D3(BJ) against r²SCAN+rVV10": {"on_each_member's_sign": {"agree": 2, "disagree": 0}, "on_each_pair's_order": {"agree": 0, "disagree": 0, "too_close_to_tell": 1}, "mean_difference": 0.135, "mean_absolute_difference_as_percent_of_the_mean_size": 27.6, "mean_absolute_difference_in_changes_between_members_as_percent_of_their_mean_size": null}, "rev-vdW-DF2 against r²SCAN+rVV10": {"on_each_member's_sign": {"agree": 2, "disagree": 0}, "on_each_pair's_order": {"agree": 0, "disagree": 0, "too_close_to_tell": 1}, "mean_difference": 0.175, "mean_absolute_difference_as_percent_of_the_mean_size": 35.7, "mean_absolute_difference_in_changes_between_members_as_percent_of_their_mean_size": null}, "RPBE against r²SCAN+rVV10": {"on_each_member's_sign": {"agree": 0, "disagree": 2}, "on_each_pair's_order": {"agree": 0, "disagree": 0, "too_close_to_tell": 1}, "mean_difference": 0.605, "mean_absolute_difference_as_percent_of_the_mean_size": 123.5, "mean_absolute_difference_in_changes_between_members_as_percent_of_their_mean_size": null}}}, {"quantity": "the adsorption energy, in eV", "methods_and_checks": [{"for": ["H"], "about": "Plane-wave PAW DFT on slabs in the DFT code, with no zero-point terms. A learned potential proposed the structures, r²SCAN+rVV10 converged them, and any other method is a single point on those. This sort of step missed our check against measurements. Against 3 measured activation energies of hydrides' and HCl's sticking on Si(001) and Ge(001), with zero-point terms added and the lowest of our mechanisms for each, r²SCAN+rVV10 was off by 0.33 eV on average (98% of their mean size), and too low in each. On the same structures the error was 0.26 eV (77%) in HSE06-D3(BJ), 0.21 eV (62%) in rev-vdW-DF2, 0.19 eV (57%) in RPBE. An apparent activation energy of sticking is only a rough measure of the saddle's energy from the gas. RPBE has no dispersion term, so can put a state that dispersion binds, as it does a large adsorbed molecule, far too high. The methods' agreement is therefore also counted without it. A value “on a cluster” is a hybrid's on the slab, corrected to the named method on a cluster that is cut from it, and so isn't independent of that hybrid's."}, {"for": ["none"], "about": "Plane-wave PAW DFT on slabs in the DFT code, with no zero-point terms. A learned potential proposed the structures, r²SCAN+rVV10 converged them, and any other method is a single point on those. This sort of step missed our check against measurements. Against 3 measured activation energies of hydrides' and HCl's sticking on Si(001) and Ge(001), with zero-point terms added and the lowest of our mechanisms for each, r²SCAN+rVV10 was off by 0.33 eV on average (98% of their mean size), and too low in each. On the same structures the error was 0.26 eV (77%) in HSE06-D3(BJ), 0.21 eV (62%) in rev-vdW-DF2, 0.19 eV (57%) in RPBE. An apparent activation energy of sticking is only a rough measure of the saddle's energy from the gas. RPBE has no dispersion term, so can put a state that dispersion binds, as it does a large adsorbed molecule, far too high. The methods' agreement is therefore also counted without it."}], "members": [{"member": "H", "r²SCAN+rVV10": -1.46, "CCSD(T) on a cluster": -1.46, "HSE06-D3(BJ)": -1.46, "rev-vdW-DF2": -1.32, "RPBE": -0.94, "ωB97M-V": -1.55}, {"member": "none", "r²SCAN+rVV10": -1.69, "HSE06-D3(BJ)": -1.67, "rev-vdW-DF2": -1.5, "RPBE": -1.11}], "agreement": {"margin": 0.03, "all methods but CCSD(T) on a cluster and RPBE": {"on_each_member's_sign": {"agree": 2, "disagree": 0}, "on_each_pair's_order": {"agree": 1, "disagree": 0}}, "all methods": {"on_each_member's_sign": {"agree": 2, "disagree": 0}, "on_each_pair's_order": {"agree": 1, "disagree": 0}}, "HSE06-D3(BJ) against r²SCAN+rVV10": {"on_each_member's_sign": {"agree": 2, "disagree": 0}, "on_each_pair's_order": {"agree": 1, "disagree": 0}, "mean_difference": 0.01, "mean_absolute_difference_as_percent_of_the_mean_size": 0.6, "mean_absolute_difference_in_changes_between_members_as_percent_of_their_mean_size": 8.7}, "rev-vdW-DF2 against r²SCAN+rVV10": {"on_each_member's_sign": {"agree": 2, "disagree": 0}, "on_each_pair's_order": {"agree": 1, "disagree": 0}, "mean_difference": 0.165, "mean_absolute_difference_as_percent_of_the_mean_size": 10.5, "mean_absolute_difference_in_changes_between_members_as_percent_of_their_mean_size": 21.7}, "RPBE against r²SCAN+rVV10": {"on_each_member's_sign": {"agree": 2, "disagree": 0}, "on_each_pair's_order": {"agree": 1, "disagree": 0}, "mean_difference": 0.55, "mean_absolute_difference_as_percent_of_the_mean_size": 34.9, "mean_absolute_difference_in_changes_between_members_as_percent_of_their_mean_size": 26.1}}}, {"quantity": "the reaction energy, in eV", "methods_and_checks": [{"for": ["H"], "about": "Plane-wave PAW DFT on slabs in the DFT code, with no zero-point terms. A learned potential proposed the structures, r²SCAN+rVV10 converged them, and any other method is a single point on those. This sort of step missed our check against measurements. Against 3 measured activation energies of hydrides' and HCl's sticking on Si(001) and Ge(001), with zero-point terms added and the lowest of our mechanisms for each, r²SCAN+rVV10 was off by 0.33 eV on average (98% of their mean size), and too low in each. On the same structures the error was 0.26 eV (77%) in HSE06-D3(BJ), 0.21 eV (62%) in rev-vdW-DF2, 0.19 eV (57%) in RPBE. An apparent activation energy of sticking is only a rough measure of the saddle's energy from the gas. RPBE has no dispersion term, so can put a state that dispersion binds, as it does a large adsorbed molecule, far too high. The methods' agreement is therefore also counted without it. A value “on a cluster” is a hybrid's on the slab, corrected to the named method on a cluster that is cut from it, and so isn't independent of that hybrid's."}, {"for": ["none"], "about": "Plane-wave PAW DFT on slabs in the DFT code, with no zero-point terms. A learned potential proposed the structures, r²SCAN+rVV10 converged them, and any other method is a single point on those. This sort of step missed our check against measurements. Against 3 measured activation energies of hydrides' and HCl's sticking on Si(001) and Ge(001), with zero-point terms added and the lowest of our mechanisms for each, r²SCAN+rVV10 was off by 0.33 eV on average (98% of their mean size), and too low in each. On the same structures the error was 0.26 eV (77%) in HSE06-D3(BJ), 0.21 eV (62%) in rev-vdW-DF2, 0.19 eV (57%) in RPBE. An apparent activation energy of sticking is only a rough measure of the saddle's energy from the gas. RPBE has no dispersion term, so can put a state that dispersion binds, as it does a large adsorbed molecule, far too high. The methods' agreement is therefore also counted without it."}], "members": [{"member": "H", "r²SCAN+rVV10": -2.09, "CCSD(T) on a cluster": -2.12, "HSE06-D3(BJ)": -2.01, "rev-vdW-DF2": -1.78, "RPBE": -1.41, "ωB97M-V": -2.21}, {"member": "none", "r²SCAN+rVV10": -1.96, "HSE06-D3(BJ)": -1.85, "rev-vdW-DF2": -1.63, "RPBE": -1.23}], "agreement": {"margin": 0.03, "all methods but CCSD(T) on a cluster and RPBE": {"on_each_member's_sign": {"agree": 2, "disagree": 0}, "on_each_pair's_order": {"agree": 1, "disagree": 0}}, "all methods": {"on_each_member's_sign": {"agree": 2, "disagree": 0}, "on_each_pair's_order": {"agree": 1, "disagree": 0}}, "HSE06-D3(BJ) against r²SCAN+rVV10": {"on_each_member's_sign": {"agree": 2, "disagree": 0}, "on_each_pair's_order": {"agree": 1, "disagree": 0}, "mean_difference": 0.095, "mean_absolute_difference_as_percent_of_the_mean_size": 4.7, "mean_absolute_difference_in_changes_between_members_as_percent_of_their_mean_size": 23.1}, "rev-vdW-DF2 against r²SCAN+rVV10": {"on_each_member's_sign": {"agree": 2, "disagree": 0}, "on_each_pair's_order": {"agree": 1, "disagree": 0}, "mean_difference": 0.32, "mean_absolute_difference_as_percent_of_the_mean_size": 15.8, "mean_absolute_difference_in_changes_between_members_as_percent_of_their_mean_size": 15.4}, "RPBE against r²SCAN+rVV10": {"on_each_member's_sign": {"agree": 2, "disagree": 0}, "on_each_pair's_order": {"agree": 1, "disagree": 0}, "mean_difference": 0.705, "mean_absolute_difference_as_percent_of_the_mean_size": 34.8, "mean_absolute_difference_in_changes_between_members_as_percent_of_their_mean_size": 38.5}}}]}